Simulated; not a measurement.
{"formula": "MgZnGeO4", "space_group": "P4_122", "property": "relaxed structure and formation energy", "method": {"name": "r²SCAN", "program": "dft", "known_error": "On oxides and halides in our tests, it missed measured formation enthalpies by 0.07 eV per atom and volumes by 1% on average. Its competing phases and elements may have used any of our builds. Put on one zero, their energies agreed within 0.13 meV per atom in nine of ten, but about one magnetic run in fifty ended in another state."}, "notes": ["A learned potential took the relaxation's first steps, and DFT finished it. No distortion of lower symmetry was looked for, except any that an order of spins or orbitals brings, so the crystal may be unstable against one.", "The hull is built from a list of measured and predicted phases of these elements, in the same method. Most of those were relaxed by a learned potential and then loosely by DFT, which in a few left the potential's cell as it was.", "A label such as O1 counts that element's sites, in the structure's order.", "The formation energy is relative to hcp Mg, hcp Zn, diamond Ge and O₂ molecules.", "The gap in r²SCAN is typically 20 to 30% too narrow, by our tests."], "values": {"formation_energy_eV_per_atom": -2.142, "energy_above_hull_meV_per_atom": 33, "cohesive_energy_eV_per_atom": 4.77, "band_gap_eV": 2.93, "gap_is_direct": true, "least_direct_gap_eV": 2.93, "density_g_per_cm3": 5.28, "volume_Å3_per_atom": 10.17, "magnetic_order": "none", "dimensions_of_bonding": 3, "is_polar": false, "nearest_neighbours_Å": {"Ge–O": 1.78, "Mg–O": 2.06, "Zn–O": 2.09}, "neighbours": {"Mg": "6 O (2 at 2.06 and 4 at 2.07 Å) [MgO₆ octahedron]", "Zn": "6 O (2 at 2.09 and 4 at 2.10 Å) [ZnO₆ octahedron]", "Ge": "4 O at 1.78 Å [GeO₄ tetrahedron]", "O1": "1 Ge at 1.78 Å, 2 Mg at 2.07 Å and 1 Zn at 2.10 Å", "O2": "1 Ge at 1.78 Å, 1 Mg at 2.06 Å and 2 Zn at 2.09 and 2.10 Å"}, "shortest_distances_of_other_pairs_Å": {"Zn–Zn": 2.93, "Mg–Zn": 2.93, "Mg–Mg": 2.94, "Mg–Ge": 3.43, "Zn–Ge": 3.44, "Ge–Ge": 3.57}, "lowest_mixture_of_other_formulas": [{"formula": "Mg2GeO4", "space_group": "Fd-3m", "share_of_atoms": 0.5, "formation_energy_eV_per_atom": -2.568, "structure_is_from": "the Materials Project"}, {"formula": "Zn2GeO4", "space_group": "P4_122", "share_of_atoms": 0.5, "formation_energy_eV_per_atom": -1.753, "structure_is_from": "Alexandria"}], "energy_above_that_mixture_meV_per_atom": 18}, "structure": {"cell": {"a": 5.86, "c": 8.291}, "sites": [["Mg", "4a", 0, 0.2515, 0], ["Zn", "4b", 0.5, 0.2509, 0], ["Ge", "4c", 0.2478, 0.2478, 0.375], ["O", "8d", 0.0015, 0.2467, 0.2491], ["O", "8d", 0.2468, 0.5022, 0.0027]], "relaxed_in": "r²SCAN", "before_relaxation": {"source": "a calculated one from the Open Quantum Materials Database", "space_group": "P4_122", "cell": {"a": 5.865, "c": 8.288}, "sites": [["Mg", "4a", 0, 0.2505, 0], ["Zn", "4b", 0.5, 0.2494, 0], ["Ge", "4c", 0.2477, 0.2477, 0.375], ["O", "8d", 0.0011, 0.245, 0.248], ["O", "8d", 0.2454, 0.5, 0.0036]]}}, "notes_on_the_results": {"notes": ["Through its 6 O, Mg shares edges with 2 Mg and 4 Zn, and corners with 6 Ge. Through its 6 O, Zn shares edges with 4 Mg and 2 Zn, and corners with 6 Ge. Through its 4 O, Ge shares corners with 6 Mg and 6 Zn.", "The crystal lies 33 meV per atom above another structure of this formula, one from OQMD in space group P4_122 too but with its atoms arranged differently. That structure has a formation energy of −2.175 eV per atom and 10.2 Å³ per atom, and is listed with 28 atoms in its primitive cell. On its own mesh of k-points, that structure's gap is 3.5 eV in r²SCAN.", "The Zn₂GeO₄ in the mixture lies 8 meV per atom below a measured form, which is in space group R-3 (COD 9014631).", "No moments survive from a start with parallel spins.", "The band gap is direct, at Γ."]}, "run_times": {"relaxation_and_ground_state": ["The learned potential PET-MAD, first guess at the structure, which DFT may not use (28 atoms): 22 s on 4 vCPUs (AMD EPYC).", "r²SCAN single point, 2 runs (28 atoms): 35 s (150 k-points) and 42 s (36 k-points, spin-polarised) on 4 vCPUs (Intel Xeon).", "r²SCAN relaxation (28 atoms, 36 k-points, 5 steps): 25 s on 4 vCPUs (Intel Xeon).", "r²SCAN single point with band energies (28 atoms, 36 k-points, bands at 64 k-points): 12 s on 16 vCPUs (AMD EPYC).", "r²SCAN single point with band energies (28 atoms, 36 k-points, bands at 5 k-points): 18 s on 4 vCPUs (Intel Xeon).", "Together these used 13 vCPU-minutes."]}}